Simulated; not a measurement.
{"material": "amorphous Sb₃₃As₁₉Te₄₈", "family": "selector and phase-change alloys", "design": {"base": "Te", "second": "Sb", "second_percent": 33, "third": "As", "third_percent": 19, "fourth": null, "fourth_percent": 0}, "nominal_atomic_percent": {"As": 19.0, "Sb": 33.0, "Te": 48.0}, "method": "One cell of this glass, which learned potentials quenched from the melt and DFT then relaxed. One cell's values scatter about the glass's. The melts were cooled under a load, which was chosen to bring six trial glasses near their measured densities. So fast a quench leaves more disorder than a real glass has, and the composition may really crystallise or unmix. VASP then calculated the cells in r²SCAN+rVV10 at one k-point, without spin. A cell counts as relaxed if no force is over 0.15 eV/Å. A learned potential proposes how the ions follow a strain or a field, and directions in which it slides are pinned. That can leave one cell's modulus a fifth too high. The moduli are Voigt's averages, an upper bound. Neighbours are counted within 0.4 Å of the sum of their covalent radii but not across four-membered rings, and their means are over the atoms. The mean bond length averages each kind of bond's median. The formation energy is from the elements' crystals and molecules, whose runs had their own cutoff and k-meshes, with no correction. The electrons' responses are plain r²SCAN's. The spectrum is of independent electrons on a finer mesh, with the empty bands raised by HSE06's shift. Tauc's line is fitted where α is 100,000 to 400,000 per cm. The index is at 1550 nm, from that spectrum alone. The index leaves out the defects' absorption, below the Tauc gap or under 0.25 eV in r²SCAN. A nearly gapless cell's index can be a fifth from the others'.", "check_against_measurements": {"summary": "Against measurements on chalcogenide films and glasses, this method's mean error, and its root-mean-square error in a change, were: density 3% low and 4% (32 cases, and 1 with no value); Young's modulus 14% low and 20% (32 cases); index 7% high and 11% (18 cases); dielectric constant κ 4% high and 24% (8 cases, and 2 with no value); Tauc gap 22% low and 29% (27 cases). Over amorphous materials of all sorts, they were 1% high and 2% for 50 bond lengths, and 1% high and 13% for 53 coordination numbers. Between like materials the Tauc gap did no better than predicting no change. There were too few cases to judge dielectric constant κ. No formation energy or thermal conductivity was compared.", "properties": {"density": {"bar": "met", "least_change_taken_as_resolved": "10%"}, "Young's modulus": {"bar": "missed, with an error in a change of 20%, against a bar of 13% and 44% for predicting no change", "least_change_taken_as_resolved": "22%"}, "refractive index": {"bar": "missed, with an error in a change of 11%, against a bar of 3.5% and 22% for predicting no change", "least_change_taken_as_resolved": "13%"}, "mean bond length": {"bar": "missed, with an error in a change of 2.7% among films, against a bar of 2% and 22% for predicting no change", "least_change_taken_as_resolved": "4%"}, "mean coordination number": {"bar": "missed, with an error in a change of 13% (15% among films), against a bar of 10% and 69% for predicting no change", "least_change_taken_as_resolved": "17%"}}, "failed": {"Tauc gap, between like materials": "an error in a change of 29%, against a bar of 9% and 24% for predicting no change"}}, "atoms_in_the_cell": {"As": 19, "Sb": 33, "Te": 48}, "density_g_per_cm3": 5.717, "youngs_modulus_gpa": 19.143, "mean_coordination": 2.72, "mean_bond_length_angstrom": 2.821, "formation_energy_ev_per_atom": 0.044, "refractive_index": 4.902, "tauc_gap_ev": 0.7, "bulk_modulus_gpa": 18.082, "shear_modulus_gpa": 7.231, "hse06_gap_between_levels_at_gamma_ev": 0.525, "failures": ["It gave no response to a field. The electrons didn't reach self-consistency."], "structure_from_the_learned_potential": {"cubic_cell_side_angstrom": 14.81, "positions_angstrom": {"As": [[11.758, 4.33, 8.082], [10.079, 7.908, 7.316], [10.923, 11.14, 12.892], [9.299, 7.018, 5.191], [13.901, 9.031, 3.859], [4.589, 3.417, 8.327], [13.104, 8.346, 12.713], [13.351, 10.788, 12.961], [0.065, 13.723, 5.012], [13.201, 9.738, 6.101], [6.342, 8.866, 6.544], [5.191, 4.379, 10.506], [0.361, 13.804, 13.735], [14.541, 12.465, 2.667], [1.032, 10.587, 3.692], [10.896, 10.65, 5.87], [4.226, 10.129, 6.307], [12.851, 3.072, 1.211], [1.359, 12.96, 9.606]], "Sb": [[9.229, 12.848, 9.23], [12.646, 0.73, 2.476], [1.789, 13.603, 1.274], [6.395, 3.423, 3.147], [8.019, 12.19, 13.238], [12.574, 14.229, 6.441], [12.656, 7.195, 6.684], [10.443, 4.76, 11.952], [7.226, 0.846, 11.758], [14.378, 4.676, 3.318], [3.789, 8.865, 9.835], [1.74, 0.966, 5.14], [10.289, 3.259, 5.485], [9.291, 7.228, 13.139], [3.651, 7.848, 3.316], [3.485, 5.821, 7.409], [2.773, 3.674, 0.918], [5.647, 1.26, 5.037], [6.658, 4.311, 14.047], [3.128, 11.152, 13.114], [10.426, 4.232, 1.39], [10.471, 9.115, 11.178], [11.049, 2.15, 9.577], [14.11, 4.777, 9.471], [7.016, 10.937, 2.947], [6.837, 1.883, 7.823], [12.77, 2.02, 13.529], [10.619, 10.43, 0.641], [6.663, 13.651, 1.915], [2.287, 2.477, 9.293], [13.746, 13.772, 10.615], [4.673, 7.905, 0.608], [0.933, 7.688, 12.853]], "Te": [[13.97, 7.557, 9.219], [11.278, 12.693, 4.249], [9.892, 9.211, 3.908], [13.716, 1.208, 8.877], [5.735, 2.051, 0.669], [2.636, 14.767, 7.987], [7.955, 3.155, 10.236], [7.112, 11.982, 5.786], [11.548, 7.684, 0.041], [4.325, 2.241, 11.769], [12.348, 11.854, 9.082], [5.168, 9.366, 12.344], [0.732, 1.512, 13.07], [12.659, 14.01, 14.611], [3.921, 5.568, 13.884], [5.415, 13.169, 14.052], [9.489, 2.77, 13.811], [0.962, 4.085, 7.029], [7.439, 4.208, 6.152], [8.091, 10.402, 10.309], [11.587, 5.656, 3.962], [1.211, 11.69, 6.104], [3.627, 4.438, 3.508], [13.758, 10.47, 0.751], [9.811, 0.825, 7.36], [13.058, 1.986, 5.178], [0.787, 1.255, 2.242], [4.265, 10.628, 2.481], [7.95, 14.416, 4.706], [13.161, 4.901, 12.592], [3.017, 13.631, 11.522], [9.938, 14.356, 11.512], [9.183, 13.68, 0.641], [4.617, 11.315, 8.601], [9.419, 2.05, 2.943], [1.975, 8.992, 0.366], [7.364, 5.952, 1.417], [6.2, 7.336, 4.414], [6.464, 13.979, 9.633], [2.227, 8.629, 7.22], [3.829, 14.051, 4.268], [0.626, 5.575, 0.872], [7.82, 9.791, 0.051], [0.484, 6.952, 4.829], [6.038, 7.222, 8.581], [9.844, 5.907, 8.952], [1.275, 9.996, 11.121], [2.743, 5.781, 10.179]]}}, "structure_relaxed_by_dft": {"cubic_cell_side_angstrom": 14.977, "positions_angstrom": {"As": [[12.015, 4.302, 8.07], [10.421, 8.044, 7.542], [11.237, 11.441, 12.95], [9.577, 7.166, 5.505], [14.064, 8.989, 3.989], [4.692, 3.439, 8.455], [13.295, 8.504, 13.074], [13.593, 10.88, 13.534], [0.015, 13.87, 5.031], [13.407, 9.829, 6.224], [6.386, 8.965, 6.518], [5.338, 4.413, 10.624], [0.208, 13.937, 13.861], [14.532, 12.397, 2.551], [0.979, 10.638, 3.649], [11.048, 10.708, 5.975], [4.241, 10.244, 6.312], [12.989, 3.137, 1.245], [1.413, 13.122, 9.515]], "Sb": [[9.305, 12.994, 9.328], [12.747, 0.776, 2.503], [1.627, 13.6, 1.214], [6.536, 3.513, 3.221], [7.177, 12.184, 12.884], [12.762, 14.343, 6.571], [13.031, 7.225, 6.849], [10.652, 4.853, 12.057], [7.547, 0.87, 11.952], [14.472, 4.694, 3.566], [3.735, 9.085, 9.886], [1.726, 0.926, 5.197], [10.423, 3.207, 5.634], [9.549, 7.356, 13.173], [3.765, 7.834, 3.219], [3.632, 5.869, 7.55], [2.534, 3.899, 1.063], [5.682, 1.291, 5.06], [6.639, 4.335, 14.191], [2.945, 11.552, 13.274], [10.529, 4.263, 1.475], [10.866, 9.268, 11.344], [11.205, 2.128, 9.646], [14.354, 4.639, 9.543], [7.063, 10.983, 2.872], [6.929, 1.849, 7.966], [12.9, 2.064, 13.713], [10.311, 11.271, 0.482], [6.74, 13.764, 1.89], [2.382, 2.495, 9.448], [13.931, 13.77, 10.544], [4.873, 7.869, 0.57], [0.951, 7.783, 13.041]], "Te": [[14.294, 7.459, 9.386], [11.436, 12.775, 4.419], [10.077, 9.216, 4.024], [13.879, 1.154, 8.992], [5.821, 2.143, 0.79], [2.64, 0.024, 7.986], [8.115, 3.13, 10.287], [7.189, 11.99, 5.704], [11.646, 7.687, 0.06], [4.6, 2.358, 12.065], [12.464, 12.02, 8.88], [5.227, 10.134, 12.32], [0.675, 1.493, 13.262], [12.734, 14.155, 14.871], [3.884, 5.581, 14.139], [5.107, 13.587, 14.35], [9.556, 2.969, 13.994], [1.079, 3.912, 7.212], [7.535, 4.142, 6.363], [8.408, 10.38, 10.401], [11.764, 5.669, 4.0], [1.2, 11.82, 6.041], [3.752, 4.589, 3.518], [13.738, 10.272, 1.109], [9.902, 0.793, 7.438], [13.165, 2.005, 5.229], [0.693, 1.08, 2.238], [4.299, 10.711, 2.512], [7.924, 14.521, 4.72], [13.391, 4.807, 12.695], [2.834, 13.91, 11.557], [10.216, 14.544, 11.498], [9.102, 13.927, 0.369], [4.74, 11.399, 8.603], [9.494, 2.078, 3.069], [2.207, 9.142, 0.199], [7.492, 6.053, 1.317], [6.306, 7.427, 4.376], [6.588, 14.038, 10.018], [2.284, 8.745, 7.385], [3.837, 14.3, 4.19], [0.604, 5.999, 1.27], [7.87, 10.065, 14.781], [0.533, 6.98, 5.035], [6.018, 7.385, 8.609], [10.179, 5.908, 9.052], [1.175, 10.11, 11.301], [2.873, 5.799, 10.327]]}}, "run_times": ["melt and quench on a learned NEP in LAMMPS, and an anneal on PET-MAD-S 1.6, 6 runs (100 atoms): 931 to 1,279 s each on 4 vCPUs (AMD EPYC).", "r²SCAN+rVV10 relaxation in VASP, 6 runs (100 atoms): 806 to 1,914 s each on 16 vCPUs (AMD EPYC, Intel Xeon).", "r²SCAN response to a field in VASP, with no result, 3 runs: 200 to 14,598 s each on 16 vCPUs (AMD EPYC, Intel Xeon).", "r²SCAN+rVV10 elastic constants in VASP, 6 runs (100 atoms): 1,150 to 2,365 s each on 16 vCPUs (AMD EPYC, Intel Xeon).", "HSE06 levels in VASP, 4 runs (100 atoms): 201 to 245 s each on 16 vCPUs (AMD EPYC).", "r²SCAN optical spectrum in VASP, 4 runs (100 atoms): 654 to 959 s each on 16 vCPUs (AMD EPYC).", "r²SCAN response to a field in VASP (100 atoms): 7,958 s on 16 vCPUs (AMD EPYC).", "r²SCAN+rVV10 force constants in VASP (100 atoms): 558 s on 16 vCPUs (Intel Xeon)."]}